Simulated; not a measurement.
{"formula": "TaMnSi", "space_group": "P-62m", "property": "altermagnetism and spin splitting", "method": {"name": "r²SCAN", "program": "dft", "known_error": "Its classing of a given order agreed with a second analysis for all 137 antiferromagnets in our tests, so it is as sure as the calculated order and structure."}, "notes": ["The values leave out spin–orbit coupling.", "The remaining notes are on the crystal's structure and ground state.", "A real form can lie above another if it is made at high pressure or temperature. DFT can also misrank two forms, as r²SCAN puts rutile above anatase, and hcp Co above bcc.", "A non-collinear magnetic order, of which none was calculated, may be lower.", "r²SCAN can give a metal moments that are too large, or that the real one lacks, and can choose the wrong order."], "caution": "The crystal's structure or ground state is in some doubt; see the notes after the results.", "values": {"is_altermagnet": false, "largest_spin_moment_within_a_sphere_μB": 2.56}, "structure": {"cell": {"a": 6.442, "c": 3.516}, "sites": [["Ta", "3f", 0.4114, 0, 0], ["Mn", "3g", 0.7502, 0, 0.5], ["Si", "1a", 0, 0, 0], ["Si", "2d", "1/3", "2/3", 0.5]], "relaxed_in": "r²SCAN", "starting_structure": "a calculated one from the Materials Project"}, "ground_state": {"method": "r²SCAN", "program": "dft", "energy_above_hull_meV_per_atom": 24, "magnetic_order": "antiferromagnetic"}, "notes_on_the_results": {"notes": ["In the calculated order, spins are opposed in 2/3 of the Mn–Mn pairs at 2.79 Å and in none at 3.52 Å. The real crystal's pattern can be another.", "It isn't an altermagnet, since a translation takes one spin's atoms to the other's, which makes the two spins' bands the same at every k-point. None of the orders that were searched is one.", "The remaining notes are on the crystal's structure and ground state.", "The crystal lies 24 meV per atom above another structure of this formula, one built by analogy with a form of TaFeSi, in space group Pnma.", "In its magnetic order, a distortion shifts atoms by up to 0.02 Å, which is averaged out in the structure that is given."]}}